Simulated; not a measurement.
{"formula": "RhPtZn", "space_group": "Pm", "property": "electric field gradients and quadrupole couplings", "method": {"name": "r²SCAN", "program": "dft", "known_error": "These runs use's own PAW data, which differ from the ground state's."}, "notes": ["The gradients are for atoms at rest. Vzz is the tensor's principal value of largest size. A coupling is the size of eQVzz/h, for the isotope's tabulated quadrupole moment Q (Stone, IAEA, INDC(NDS)-0833, 2021). A site's number counts its element's sites in the structure's order.", "Spin–orbit coupling is left out, which can move the gradients at and beside Pt. In our tests it moved some heavy elements' by next to nothing, and Bi's in Bi₂Se₃ by over half."], "caution": "Some of these results are doubtful; see the notes after them.", "structure": {"cell": {"a": 4.604, "b": 2.771, "c": 6.686, "beta": 98.66}, "sites": [["Rh", "1a", 0, 0, 0], ["Rh", "1b", 0.2242, 0.5, 0.331], ["Pt", "1a", 0.4638, 0, 0.681], ["Pt", "1a", 0.727, 0, 0.335], ["Zn", "1b", 0.5004, 0.5, 0.0111], ["Zn", "1b", 0.9626, 0.5, 0.665]], "relaxed_in": "r²SCAN", "starting_structure": "a calculated one from the Alexandria database"}, "values": {"sites": {"Rh1": {"Vzz_1e21_V_per_m2": -3.39, "asymmetry": 0.73}, "Rh2": {"Vzz_1e21_V_per_m2": 7.22, "asymmetry": 0.62}, "Pt1": {"Vzz_1e21_V_per_m2": 6.49, "asymmetry": 0.37, "Vzz_axis": "along a"}, "Pt2": {"Vzz_1e21_V_per_m2": 6.06, "asymmetry": 0.33, "Vzz_axis": "at 36° to its shortest bond (to Zn)"}, "Zn1": {"Vzz_1e21_V_per_m2": -1.87, "asymmetry": 1.0, "isotope": "67Zn", "quadrupole_coupling_size_MHz": 5.51, "highest_NQR_line_MHz": 1.46}, "Zn2": {"Vzz_1e21_V_per_m2": 1.92, "asymmetry": 0.34, "isotope": "67Zn", "quadrupole_coupling_size_MHz": 5.65, "highest_NQR_line_MHz": 1.66}}}, "ground_state": {"method": "r²SCAN", "program": "dft", "energy_above_hull_meV_per_atom": 63, "magnetic_order": "none"}, "notes_on_the_results": {"notes": ["By Löwdin's projections in the DFT code, Pt1's d orbitals hold 9.19 electrons, and dxy + dx²−y² − (dxz + dyz)/2 − dz² is −0.08, with z along the axis of Vzz; Pt2's d orbitals hold 9.04 electrons, and dxy + dx²−y² − (dxz + dyz)/2 − dz² is −0.14, with z along the axis of Vzz. These counts move charge from anions to cations, so they compare only between sites with like neighbours, and to about 0.03 electron. A positive imbalance makes Vzz more positive, but uneven p orbitals, which aren't counted, often outweigh it.", "The gradient at Pt1 and Pt2 is what is left of large parts that cancel.", "At Rh1, Rh2, Zn1 and Zn2, a coarser mesh of k-points may change the gradient by up to a quarter, or by 0.04 × 10²¹ V/m² where it is small.", "We haven't compared a gradient at Pt1 and Pt2 with measurement, so the known error doesn't cover it.", "Where the asymmetry is near 1, Vzz's sign and axis say little."]}, "run_times": {"this_property": ["r²SCAN single point with electric field gradients (6 atoms, 4,608 k-points): 53 s on 16 vCPUs (Intel Xeon).", "r²SCAN single point with electric field gradients on a coarser k-mesh as a check (6 atoms, 2,184 k-points): 1.9 min on 4 vCPUs (Intel Xeon).", "r²SCAN single point (6 atoms, 1,056 k-points): 44 s on 4 vCPUs (AMD EPYC).", "Together these used 25 vCPU-minutes."]}}